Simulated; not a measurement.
{"formula": "FeSe", "space_group": "P4/nmm", "property": "sound speeds, the Debye temperature, and rough estimates of the thermal conductivity", "method": {"name": "Christoffel's equation for sound, starting from the crystal as relaxed in vdW-DF2", "program": "VASP 6.6.1", "run_in": "vdW-DF2", "by_quantity": ["Debye temperature, longitudinal speed of sound, transverse speed of sound: vdW-DF2, from the elastic constants"], "in_general": "The elastic constants, from strained cells in the ground state's own method, give the speeds and the Debye temperature. Cahill's model gives the conductivity of a glass, and Slack's formula a rough one for the crystal, with no scattering calculated and the anharmonicity guessed from Poisson's ratio. In our test on 51 measured crystals, with r²SCAN's elastic constants, Slack's was typically off by a factor of 2.6, either way. The ground state's own program gives the stresses. Our own scripts fit the elastic constants to them, and apply the published formulas.", "caveats": ["The ground state's runs didn't search the filling of the open d or f shell, so a state of lower energy, perhaps with a gap, may have been missed."]}, "structure": {"origin_choice": 2, "cell": {"a": 3.888, "c": 5.923}, "sites": [["Fe", "2a", 0.75, 0.25, 0], ["Se", "2c", 0.25, 0.25, 0.2537]], "relaxed_in": "vdW-DF2", "starting_structure": "a measured one from the Crystallography Open Database"}, "values": {"longitudinal_sound_speed_of_a_polycrystal_in_km/s": 2.88, "shear_sound_speed_of_a_polycrystal_in_km/s": 1.72, "Debye_mean_of_the_sound_speeds_in_km/s": 1.74, "highest_sound_speed_in_any_direction_in_km/s": 3.73, "lowest_sound_speed_in_any_direction_in_km/s": 1.17, "acoustic_impedance_of_a_polycrystal_in_MRayl": 14.4, "Debye_temperature_from_the_elastic_constants_in_K": 184, "least_lattice_thermal_conductivity_at_300_K_by_Cahill's_model_in_W/(m_K)": 0.43, "lattice_thermal_conductivity_at_300_K_by_Slack's_formula_in_W/(m_K)": null}, "notes_on_the_results": {"notes": ["Sound, from the elastic constants by VASP's vdW-DF2: in a polycrystal 2.88 km/s lengthwise and 1.72 in shear, from a bulk modulus of 21.8 GPa, a shear modulus of 14.7 GPa and a density of 5.00 g/cm³. Its acoustic impedance is 14.4 MRayl.", "The three waves' speeds in km/s are 3.73, 2.49 and 1.17 along a; 2.21, 1.17 and 1.17 along c. Over all directions they range from 1.17 to 3.73.", "Debye temperature: 184 K, from a mean speed of 1.74 km/s, which is over the single crystal's directions and weights the slowest waves most.", "Cahill's model gives 0.43 W/(m K) at 300 K for the conductivity that its lattice would have as a glass, which is roughly the least that it could have.", "In vdW-DF2 it is a metal, whose electrons carry and scatter heat, so Slack's estimate is left out."]}, "run_times": {"this_calculation": ["The learned potential PET-OMat, finite-difference Hessian to precondition DFT's relaxation, 9 runs (16 atoms): 10 to 12 s each on 4 vCPUs (Intel Xeon), summing to 95 s.", "VASP, vdW-DF2 relaxation in a fixed cell for the elastic constants, 9 runs (16 atoms, 9×9×9 k-mesh, spin-polarised): from 85 min (3 steps) to 8.4 h (8 steps) on 32 vCPUs, summing to 43 h.", "Together these used 1370 vCPU-hours."]}}